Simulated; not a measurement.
{"formula": "Rb2K2RuO4", "space_group": "C2/m", "property": "relaxed structure and formation energy", "method": {"name": "r²SCAN", "program": "dft", "known_error": "On oxides and halides in our tests, it missed measured formation enthalpies by 0.07 eV per atom and volumes by 1% on average. Its competing phases and elements may have used any of our builds. Put on one zero, their energies agreed within 0.13 meV per atom in nine of ten, but about one magnetic run in fifty ended in another state."}, "notes": ["A learned potential took the relaxation's first steps, and DFT finished it. No distortion of lower symmetry was looked for, except any that an order of spins or orbitals brings, so the crystal may be unstable against one.", "The hull is built from a list of measured and predicted phases of these elements, in the same method. Most of those were relaxed by a learned potential and then loosely by DFT, which in a few left the potential's cell as it was.", "In our tests the cohesive energies of 22 transition metals missed by 0.4 eV per atom on average, and a compound carries its elements' errors in proportion.", "The formation energy is relative to bcc Rb, bcc K, hcp Ru and O₂ molecules.", "Our list of phases has no other structure of this formula, so none was compared.", "Its gap is called direct or indirect in the zone of the magnetic cell, which is twice as large as the crystal's primitive cell and folds its bands.", "The calculation leaves out spin–orbit coupling, which is strong on Ru, and can change or remove the moments, and with them the order and any gap.", "r²SCAN can choose the wrong magnetic order, or give one to a crystal that really has none."], "caution": "Some of these results are doubtful; see the notes after them.", "structure": {"cell": {"a": 9.158, "b": 6.342, "c": 6.399, "beta": 103.88}, "sites": [["Rb", "4i", 0.1897, 0, 0.5837], ["K", "4i", 0.3721, 0, 0.121], ["Ru", "2a", 0, 0, 0], ["O", "8j", 0.0977, 0.2107, 0.1933]], "relaxed_in": "r²SCAN", "before_relaxation": {"source": "a calculated one, made by putting other elements into a structure from the Materials Project or the Crystallography Open Database and relaxing it with the learned potential PET-OMat", "space_group": "C2/m", "cell": {"a": 9.456, "b": 6.42, "c": 6.54, "beta": 105.43}, "sites": [["Rb", "4i", 0.1907, 0, 0.5825], ["K", "4i", 0.3736, 0, 0.1212], ["Ru", "2a", 0, 0, 0], ["O", "8j", 0.1019, 0.2098, 0.1894]]}}, "values": {"formation_energy_eV_per_atom": -1.376, "energy_above_hull_meV_per_atom": 11, "cohesive_energy_eV_per_atom": 3.69, "band_gap_eV": 0.75, "gap_is_direct": false, "least_direct_gap_eV": 0.79, "density_g_per_cm3": 3.81, "volume_Å3_per_atom": 20.04, "magnetic_order": "antiferromagnetic", "kind_of_order_is_decided_in_this_method": false, "net_moment_μB_per_formula_unit": 0.0, "dimensions_of_bonding": 3, "is_polar": false, "nearest_neighbours_Å": {"Ru–O": 1.89, "K–O": 2.72, "Rb–O": 2.78}, "neighbours": {"Rb": "6 O (2 at 2.78, 2 at 2.80 and 2 at 3.54 Å), 1 Rb at 3.38 Å, 1 K at 3.44 Å and 1 Ru at 3.51 Å", "K": "6 O (2 at 2.72, 2 at 2.78 and 2 at 2.98 Å)", "Ru": "4 O at 1.89 Å [RuO₄ square]", "O": "1 Ru at 1.89 Å, 3 K (1 at 2.72, 1 at 2.78 and 1 at 2.98 Å) and 3 Rb (1 at 2.78, 1 at 2.80 and 1 at 3.54 Å)"}, "shortest_distances_of_other_pairs_Å": {"K–K": 3.1, "K–Ru": 3.31}, "lowest_mixture_of_other_formulas": [{"formula": "K4RuO4", "space_group": "I4/m", "share_of_atoms": 0.5, "formation_energy_eV_per_atom": -1.415, "structure_is_from": "our own calculations"}, {"formula": "Rb4RuO4", "space_group": "I4/m", "share_of_atoms": 0.5, "formation_energy_eV_per_atom": -1.358, "structure_is_from": "Alexandria"}], "energy_above_that_mixture_meV_per_atom": 11}, "notes_on_the_results": {"notes": ["The magnetic order is undecided, since the lowest states are too close to rank with confidence.", "The gap depends on the order: in r²SCAN and on the same k-points, another state, with a net moment of 2.0 μB per formula unit, has a gap that is 0.13 eV narrower.", "Without a U, the gap in r²SCAN of a compound with moments on an open d shell can be several times too narrow."]}, "run_times": {"relaxation_and_ground_state": ["r²SCAN single point, 6 runs (9 atoms): from 9 s (135 k-points, light settings) to 24 s (135 k-points, spin-polarised, light settings) on 4 vCPUs, summing to 1.7 min.", "r²SCAN single point, 8 runs (spin-polarised): from 7 s (9 atoms, 256 k-points) to 15 s (18 atoms, 72 k-points, light settings) on 16 vCPUs, summing to 94 s.", "r²SCAN relaxation (9 atoms, 147 k-points, spin-polarised, 5 steps): 9 s on 16 vCPUs (AMD EPYC).", "r²SCAN single point with band energies, 2 runs (18 atoms, 96 k-points, spin-polarised): 22 s (bands at 37 k-points) and 65 s (bands at 186 k-points) on 16 vCPUs.", "Together these used 57 vCPU-minutes."]}}